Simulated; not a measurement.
{"formula": "SrPtBi", "space_group": "P-6m2", "property": "orbital make-up of the electronic states", "method": {"name": "r²SCAN+rVV10, with Löwdin's projections of the states", "program": "our DFT code", "known_error": "In our tests on 61 crystals, our DFT code and VASP agreed within 0.05 eV on a centre and 1 point on a share nine times in ten, but another choice of orbitals often changes a share by 10 to 60% of itself, and typically moves a centre by 0.1 eV, or by 0.3 for an early metal's d and 0.7 for a metal's p."}, "notes": ["Our DFT code projects the states on free atoms' orbitals, made orthogonal by Löwdin's method, and our own script averages over energy, so counts and shares are approximate.", "A shell's centre is the mean energy of the middle 80% of its filled states, over all its element's atoms, and its marks are the means around their 10% and 90% points. Its count includes its share of the bonds, so a formally empty shell has one too.", "Energies are from the Fermi level, and states are counted down to −12 eV, or −17 for Bi 6s and Bi 6p. A shell may have gaps between its marks, so its centre is a mean and needn't be a level. Weight in a distant band can pull a mark far out, and the centre too.", "Densities of states are of both spins, and are converged to about 5%, except beside narrow peaks and in dips. Those at the Fermi level are averaged over about 0.1 eV, so beside a steep edge they take in its tail.", "The rest of the states lies in shells that aren't named, such as most elements' outer s, or in no orbital, as between the atoms. Most metals' empty p shells aren't projected on, so their neighbours' counts and shares take in part of that weight.", "The empty d shell of Sr is projected on for the shares, and not for the counts.", "The d shell of Sr is wide enough to take in part of the neighbours' states, so its weight at the Fermi level can be too high.", "These states are calculated without spin–orbit coupling, which would split Bi 6p and Pt 5d."], "caution": "The crystal's structure or ground state is in some doubt; see the notes after the results.", "structure": {"cell": {"a": 4.695, "c": 4.325}, "sites": [["Sr", "1a", 0, 0, 0], ["Pt", "1d", "1/3", "2/3", 0.5], ["Bi", "1f", "2/3", "1/3", 0.5]], "relaxed_in": "r²SCAN+rVV10", "starting_structure": "a calculated one, made by putting other elements into a structure from the Materials Project or the Crystallography Open Database and relaxing it with the learned potential PET-OMat"}, "values": {"filled_shells": {"Pt 5d": {"electrons_per_atom": 9.3, "centre_eV": -2.67, "lower_mark_eV": -4.1, "upper_mark_eV": -1.4}, "Bi 6s": {"electrons_per_atom": 1.8, "centre_eV": -11.23, "lower_mark_eV": -11.6, "upper_mark_eV": -6.8}, "Bi 6p": {"electrons_per_atom": 3.9, "centre_eV": -2.75, "lower_mark_eV": -4.9, "upper_mark_eV": -0.5}}, "states_at_the_fermi_level_per_eV_per_atom": 0.44, "mean_states_per_eV_per_atom_in_ranges_from_the_fermi_level": {"−1.5 to 0 eV": 0.63, "−0.3 to 0 eV": 0.47, "0 to 0.3 eV": 0.42, "0 to 1.5 eV": 0.32}, "shares_at_the_fermi_level_percent": {"Bi 6p": 48, "Pt 5d": 24, "Sr 4d": 18, "Bi 6s": 2, "the rest": 8}, "states_at_the_fermi_level_per_eV_per_atom_of_its_element": {"Sr 4d": 0.24, "Pt 5d": 0.31, "Bi 6s": 0.027, "Bi 6p": 0.63}}, "ground_state": {"method": "r²SCAN+rVV10", "program": "our DFT code", "energy_above_hull_meV_per_atom": 42, "magnetic_order": "none"}, "notes_on_the_results": {"notes": ["Within 1.5 eV of the Fermi level the density of states, per eV and atom and averaged over about 0.1 eV, is highest (0.83) at −0.85 eV. Within 1.5 eV of the Fermi level it is lowest (0.24) at +1.40 eV.", "The remaining notes are on the crystal's structure and ground state.", "The crystal lies 42 meV per atom above another structure of this formula, one from Alexandria in space group Pnma."]}, "run_times": {"this_property": ["Our DFT code, r²SCAN+rVV10 single point with density of states, 2 runs (3 atoms, 648 k-points, 3,840-point k-mesh for the density of states): 42 s each on 4 vCPUs (Intel Xeon).", "Of these, the runs added for the analysis of the shells (methods run: r²SCAN+rVV10) used 2.8 vCPU-minutes.", "Of these, the runs added for the analysis of the Fermi level (methods run: r²SCAN+rVV10) used 2.8 vCPU-minutes.", "A calculation may also rest on runs that weren't added for it."]}}